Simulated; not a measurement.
{"film": "amorphous Ga–Zn oxide (Ga:Zn = 2:1)", "defect": "two H in an oxygen vacancy", "series": "Pairs of H in oxygen vacancies in amorphous Ga–Zn oxide (Ga:Zn = 2:1), from site to site", "method": "Plane-wave PAW DFT in our DFT code, at the one k-point (¼, ¼, ¼) and at the film's own fixed lattice. r²SCAN found the structures, with the middle of a smooth cutoff at 330 eV in the searches and then at 540 eV. HSE06, DD-PBE0 and HISS are single points at those structures, at 510 eV. DD-PBE0 has 1/ε∞ = 0.313 of exact exchange, by the film's calculated ε∞, and HISS is a double range-separated hybrid. An even number of electrons was relaxed without spin, and then tested for a lower magnetic state in r²SCAN, but in the hybrids only at saddles with a narrow gap. \"HSE06, relaxed\" is no single point, but has each structure converged again in HSE06. At each charge DFT relaxed starting structures about the site, and for a full shell that stayed there a learned potential proposed more. The lowest form at the site was taken, which needn't be the lowest in the cell. Where hops were searched, it then settled, step by step, into any lower minimum that it reaches with its electrons kept, either over less than 0.2 eV or, if that minimum is no hop away, by a way no higher than its lowest hop. Values are for the settled form unless they say otherwise. At charge 0 only forms with both H on metals were searched, and others may lie lower. At +2, which was searched less widely, the pair is H₂, or one H on metal with a hydroxyl near it. A formation energy has the Fermi level at the conduction edge, counts O from ½O₂ and H from ½H₂ at rest, and has Kumagai and Oba's correction for a charge's images. A level (q/q′) is the Fermi level at which those charges tie. Levels are counted from the same method's conduction edge in the perfect cell, with its atoms at rest, so a negative one is in the gap and a positive one in the band. That edge is at Γ, from a 2×2×2 mesh. Electrons that spread over more than a quarter of the atoms are the band's, and give no value. Atoms' shares and charges, lengths and harmonic wavenumbers are r²SCAN's. A free energy adds the ideal gas and three modes for each atom that comes or goes, and no other change in the film's vibrations or edges. To see whether the glass itself had relaxed, each full shell's form was undone, with any missing O put back in the best of up to 25 holes. A form one hop away wasn't, and may include such a gain. It's the end of one of the lowest few hops, and others may end lower. In, Ga and Zn count as bonded to O within 2.65, 2.35 and 2.5 Å, and to H within 2.45, 2.2 and 2.25. A bond to O is broken or made if it passes that by 0.15 Å on both sides. Coordinates are in Å from the O, the vacant site, the H or the middle of two H.", "film's_making": "The film is modelled by 8 cubic, periodic and stoichiometric cells of 168 atoms, with no surface and no hydrogen of their own. A learned potential cooled each from a melt, at 10 K/ps from 1,900 to 700 K, at no pressure. r²SCAN relaxed the cells to zero pressure, though a cube keeps a shear stress of about 1 GPa, and aged them: it put a vacancy (neutral, and +2) or a proton at each O, or a hydride beside each metal atom, relaxed, undid that and relaxed again, and kept any form that was over 0.04 eV lower with no O–O or metal–metal bond. A wider search can still find lower ones. A sputtered or ALD film isn't made so, and its structure may differ.", "known_errors": "At 34 sites r²SCAN's search was repeated with twice the effort and another seed. Of their 60 forms, 49 kept their energy within 0.05 eV. Seven came out lower, by up to 0.4 eV (about 30% of r²SCAN's gap), and four higher, by up to 0.75. Forms in five compositions were relaxed again in cells eight times as large, in r²SCAN at the lower cutoff and with no new search. Some bare vacancies then gave their electrons to the band, and fell by 0.4 to 1.5 eV (30% of r²SCAN's gap or more), so the small cell can hold forms that a film wouldn't. They were all three neutral ones whose filled level lay within 0.3 eV of the conduction edge, three of 13 from there to 0.7, and seven of nine at +1 within 0.6, but none of 13 deeper forms. With electrons kept at the defect, 39 levels moved by 0.05 eV (root mean square; 4% of that gap), and 81 formation energies by 0.06, but 20 others, in which more than five atoms move over 0.5 Å, by 0.18 (15%). At the same structures, 16 r²SCAN levels differed in VASP by 0.04 eV, and 40 formation energies by 0.07 (root mean squares; 3 and 5% of the gap). From each method's conduction edge, 29 levels lay on average 0.57 eV higher in r²SCAN than in the RPA with G₀W₀'s edge, and 0.40 higher in HSE06 (19 and 14% of G₀W₀'s gap). DD-PBE0's and HISS's differed from the RPA's by 2 and 5% of it (root mean squares), though their gaps are 17% wider.", "lab_check": "We found no measured thermodynamic level or formation energy of this defect in an amorphous film, so those and their trends with composition are unchecked. HSE06's gap of amorphous InGaZnO₄ is 21% under measured ones, and DD-PBE0's and HISS's are 8 to 9% over.", "cell": {"atoms": "Ga48 Zn24 O96", "side_Å": 12.79, "film's_density_g/cm³": 5.08}, "site": "cell 5, site 164 (Ga2Zn), an O that was chosen at random, apart from its cell's others", "that_O_in_the_perfect_film": {"its_metals_(and_how_many_O_each_has)": "Ga at 1.82 Å (4 O), Ga at 1.84 Å (4 O), Zn at 1.95 Å (5 O)", "Bader_charge_e": -1.32, "electron's_potential_energy_over_the_mean_at_O_eV": -0.01}, "cell's_gap_eV": {"r²SCAN": 2.04, "HSE06": 3.27, "DD-PBE0": 4.62, "HISS": 4.23, "HSE06, relaxed": 3.29}, "calculated_static_permittivity_in_the_correction": 10.4, "charges": [{"charge": "+2", "starting_structures": "31", "hydrogen_is": "one H on metal and a hydroxyl", "hydrogen": [{"nearest_O_Å": 2.522, "its_metals": "Ga at 1.59 Å (3 O), Zn at 1.92 Å (4 O)", "other_H_Å": 3.146, "Bader_charge_e": -0.44}, {"nearest_O_Å": 0.979, "next_O_Å": 2.1, "between_those_O_Å": 3.07, "nearest_O's_metals": "Ga at 1.87 Å (4 O), Zn at 2.06 Å (4 O), Ga at 2.32 Å (6 O)", "other_H_Å": 3.146, "Bader_charge_e": 0.62}], "from_the_chosen_site_Å": 1.43, "film's_change": {"furthest_move": "O by 1.22 Å", "move_over_0.5_Å": "3 O, 3 Ga and 1 Zn", "bonds_broken": "3 Ga–O and 2 Zn–O", "bonds_made": "4 Ga–O"}, "atoms_within_3.5_Å_xyz": "H -1.15 -0.82 0.69; H 1.15 0.82 -0.69; Ga -1.66 0.46 -0.11; O -0.43 1.78 0.30; O 1.33 -0.30 1.68; O 1.95 0.51 -1.17; Zn 0.15 1.24 2.13; O -1.95 0.23 -1.90; Ga 0.96 -2.11 1.66; Zn 2.84 -1.28 -0.69; O -1.09 -2.53 -1.76; O 0.34 2.19 -2.60; Zn -2.29 -2.23 1.31; O -3.24 1.09 0.62; O -0.51 -3.17 1.33", "H's_wavenumbers_cm⁻¹": [3502, 1809, 979, 888, 863, 614], "formation_energy_eV": {"r²SCAN": 3.26, "HSE06": 3.63, "DD-PBE0": 4.74, "HISS": 4.5, "HSE06, relaxed": 3.64}, "of_which_the_images'_correction_in_r²SCAN_eV": 0.49, "to_add_for_a_free_energy_eV": {"note": "Those two gases can't be in equilibrium together. In H₂, water sets a far lower potential for O, which wasn't calculated."}}, {"charge": "+1", "starting_structures": "2, of which 1 trapped their charge elsewhere in the film and 1 gave electrons to the conduction band", "no_form": "r²SCAN found none here, and the hybrids weren't tried."}, {"charge": "0", "starting_structures": "39", "hydrogen_is": "two H on metals", "hydrogen": [{"nearest_O_Å": 2.616, "its_metals": "Ga at 1.60 Å (3 O), Zn at 1.82 Å (4 O)", "other_H_Å": 2.375, "Bader_charge_e": -0.47}, {"nearest_O_Å": 2.48, "its_metals": "Ga at 1.55 Å (3 O)", "other_H_Å": 2.375, "Bader_charge_e": -0.38}], "from_the_chosen_site_Å": 0.68, "film's_change": {"furthest_move": "Ga by 0.34 Å"}, "atoms_within_3.5_Å_xyz": "H -0.93 0.12 0.73; H 0.93 -0.12 -0.73; Ga 1.11 -0.99 0.53; Ga -1.27 1.36 -0.22; Zn -1.85 -1.42 0.99; O -0.09 -2.37 0.95; O 1.58 0.16 2.00; O -0.14 2.71 0.24; O -1.53 1.04 -2.01; O -0.74 -1.79 -1.97; Zn 0.73 2.18 1.94; Ga -2.20 -0.70 -2.12; O 2.74 -1.82 0.11; O -3.17 -0.72 -0.52; O 2.74 1.47 -1.32", "H's_wavenumbers_cm⁻¹": [1978, 1766, 1046, 802, 642, 605], "formation_energy_eV": {"r²SCAN": 3.83, "HSE06": 3.73, "DD-PBE0": 3.77, "HISS": 3.92, "HSE06, relaxed": 3.73}, "to_add_for_a_free_energy_eV": {"for its H, against 0.05 bar of H₂": {"100 °C": 0.65, "250 °C": 0.9}, "note": "Those two gases can't be in equilibrium together. In H₂, water sets a far lower potential for O, which wasn't calculated."}}], "level_(+2/0)_from_the_conduction_edge_eV": {"r²SCAN": 0.29, "HSE06": 0.05, "DD-PBE0": -0.49, "HISS": -0.29, "HSE06, relaxed": 0.04}, "stable_charge_at_the_conduction_edge,_before_any_hop": {"r²SCAN": "+2", "HSE06": "+2", "DD-PBE0": "0", "HISS": "0", "HSE06, relaxed": "+2"}, "those_methods_agree_on_it": false, "formation_energy_of_this_site's_vacancy_with_no_H,_before_any_settling_elsewhere,_by_charge_eV": {"+2": {"r²SCAN": 4.59, "HSE06": 4.9, "DD-PBE0": 6.06, "HISS": 5.87, "HSE06, relaxed": 4.93}, "0": {"r²SCAN": 3.9, "HSE06": 3.73, "DD-PBE0": 3.89, "HISS": 4.21, "HSE06, relaxed": 3.73}}, "energy_of_filling_it_from_H₂,_for_each_H,_with_electrons_at_the_conduction_edge_eV": {"from charge 0 to 0": {"r²SCAN": -0.03, "HSE06": 0.0, "DD-PBE0": -0.06, "HISS": -0.15, "HSE06, relaxed": 0.0}, "from charge +2 to 0": {"r²SCAN": -0.38, "HSE06": -0.58, "DD-PBE0": -1.15, "HISS": -0.97, "HSE06, relaxed": -0.6}}, "notes": ["At charge +2, the film doesn't go back once the defect is undone, but in r²SCAN stays 0.12 eV over where it began."], "note_on_the_runs": "A run of rough relaxations has up to four, with the time of all and the steps of the longest.", "run_times": ["rough r²SCAN relaxations of a search, in our DFT code, 29 runs (168 to 169 atoms): 62 to 2,465 s each on 4 vCPUs (AMD EPYC, Intel Xeon).", "relaxations with a learned potential, and not DFT, 2 runs (169 atoms): 3 to 7 s each on one shared H100.", "r²SCAN relaxation and single point, in our DFT code, 4 runs (168 to 169 atoms): 183 to 459 s each on 8 vCPUs (AMD EPYC, Intel Xeon).", "single points in HSE06, DD-PBE0, HISS, with the search for lower states, in our DFT code, 3 runs (168 to 169 atoms): 40 to 59 s each on one H100.", "HSE06 relaxation and single point, in our DFT code, 3 runs (168 to 169 atoms): 21 to 32 s each on one H100.", "r²SCAN force constants by finite differences, in our DFT code, 3 runs (168 to 169 atoms): 202 to 1,338 s each on 8 vCPUs (AMD EPYC, Intel Xeon).", "the molecule O₂ in each method, in our DFT code (2 atoms): 43 s on one H200.", "the molecule H₂ in each method, in our DFT code (2 atoms): 56 s on one H200.", "single points in r²SCAN, HSE06, DD-PBE0, HISS, with the search for lower states, in our DFT code (168 atoms): 124 s on one H100.", "single points in HSE06, with the search for lower states, in our DFT code (168 atoms): 37 s on one H100."]}